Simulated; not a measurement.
{"material": "amorphous SiO₂/largely crystalline HfO₂ with an oxide layer of Y, at 10.9×10¹⁴ cations/cm²", "family": "thinner and thicker dipole layers between amorphous silica and largely crystalline hafnia", "design": {"dopant": "Y", "codopant": null, "share": 50, "cations": 12}, "added_cations_1e14_per_cm2": {"Y": 10.88}, "method": "Learned potentials made this structure. NEP89 quenched the two films, and PET-MAD relaxed them, and then, with every mass set to 25 u, melted the middle of the stack at 5000 K, held it at 3200 K for 4.5 ps, cooled it to 1400 K in 9 ps and then to 100 K, and relaxed it. r²SCAN at 500 eV (PAW, Γ point, dipole correction) then relaxed it for up to 12 steps, towards 0.12 eV/Å. Atoms tagged 0 stayed where the potentials put them, and those tagged 2 moved as one body. The undoped stacks' and crystalline oxides' values were calculated beforehand in the DFT code, with the same PAW files. A threshold shift is the vacuum step of a blank, which is the same stack with a layer of HfO₂, less this stack's. The blank's layer has as many cations as this one. What HSE06 adds to the blank is taken from a blank with eight. No cell was tested for whether bonds still join the silica to the hafnia.", "check_against_measurements": "At this dose the method failed its check. With La, Al and Y, mean shifts from the blank were 0.37 V off, where predicting no shift gives 0.29, though the three came out in the measured order. From the stack with no layer, which wasn't the check's zero, they were 0.20 V off. The measured values were interpolated or scaled from other doses, and the other elements and quantities are unchecked at this one. Measured with Y alone, in other stacks: −0.14 V for 0.1 nm of its oxide, and −0.22 V for 0.7 nm (Zheng et al., IEEE Transactions on Electron Devices, 2022).", "limits": "There is no silicon channel, gate metal or fixed charge, and the layer was put at the interface by hand. The potentials have no explicit long-range electrostatics. PET-MAD's energies favour large dipoles more than r²SCAN's do, so it probably exaggerates differences between layers. The slab's free faces can set its gap. The melt's height is fixed by an assumed volume for each oxide, which the added thickness mostly repeats.", "note": "This is one small glass. Its step scatters from glass to glass by 0.6 to 1.2 V, depending on the layer, so only the mean of many is a prediction. A state's shares are as the DFT code divides it among the atoms, and another division would give other shares.", "zero_of_the_shifts": "The blank only adds HfO₂ to HfO₂, which should shift nothing, yet its vacuum step lies 0.41 ± 0.05 V from that of the stack with no layer, for an unknown cause. So the zero of these shifts is unsure by about that much, and those from the blank were mostly more negative than the measured ones.", "threshold_shift_of_all_cells_V": {"mean": -0.667, "standard_error": 0.079, "cells": 128, "mean_from_the_stack_with_no_layer": -0.257}, "r2SCAN": {"vacuum_step_hafnia_less_silica_eV": -2.0, "slab_gap_eV": 3.946, "highest_filled_state_shares": {"O": 0.95, "Si": 0.03, "Hf": 0.0, "Y": 0.02}, "lowest_empty_state_shares": {"O": 0.42, "Si": 0.0, "Hf": 0.56, "Y": 0.02}, "threshold_shift_V": 0.931, "largest_force_left_eV_per_angstrom": 0.108, "dopants": {"Y": {"effective_coordination_number": 5.06, "oxygen_bond_angstrom": 2.237, "share_of_its_oxygens_on_Si": 0.38, "share_of_its_oxygens_on_Hf": 0.49}}, "Si_O_Si_bridges": 42, "oxygens_on_one_Si": 12, "O_O_bonds": 0}, "HSE06_on_that_structure": {"vacuum_step_hafnia_less_silica_eV": -2.135, "slab_gap_eV": 5.011}, "structure_from_the_learned_potentials": {"cell_angstrom": [10.5, 10.5, 30.0], "elements": "O O Si O Si O Si O O O O Si O Si O O Si O O O O O O Si O O O O Si O O O Si Si Si O O Si O O Si O Si O O Si Si O O Si O Si Si O Si Si O O O O O O O O O O O Si O O Si Si O O Hf Hf O O O Hf Hf O O O O Hf Hf O Hf O Hf Hf O O O O O O O Hf Hf O O O O O O O O O Hf Hf O O O Hf Hf O O Hf O Hf O O O O Hf O Hf Hf O Hf Hf O O O O O Hf O Hf O O O O O Y O O O O Y Y O O O O Y Y Y O Y O O Y O O Y Y O Y O Y O", "tags": "000011001110110101010000001100001000010110110011101011110100011001001010111221221112122122212111212211112111122112121222212221112221122212121221111111111111111111111111111111", "positions_angstrom": [[2.664, 7.051, 7.235], [5.564, 3.476, 7.706], [6.219, 0.589, 6.736], [2.446, 10.055, 8.646], [5.225, 4.297, 11.485], [5.725, 0.834, 10.025], [6.163, 3.412, 6.205], [1.375, 8.033, 5.202], [7.07, 9.335, 13.721], [6.667, 6.874, 9.894], [9.585, 8.461, 11.39], [8.824, 4.387, 7.024], [4.788, 5.823, 11.539], [8.339, 5.935, 14.936], [7.292, 1.156, 7.848], [0.219, 6.092, 11.615], [5.41, 6.345, 5.712], [4.113, 7.237, 9.54], [6.736, 7.254, 5.403], [0.177, 10.304, 9.81], [0.376, 8.959, 7.453], [8.032, 5.595, 7.703], [9.531, 3.603, 8.264], [0.558, 3.048, 8.286], [3.46, 4.846, 8.284], [6.916, 9.828, 6.001], [2.545, 1.752, 12.418], [8.017, 2.201, 10.19], [0.179, 8.973, 5.855], [4.008, 6.889, 5.018], [3.392, 2.081, 8.306], [5.607, 4.732, 5.388], [10.234, 4.884, 12.576], [7.649, 8.38, 6.194], [3.836, 6.4, 8.162], [9.908, 4.815, 5.883], [5.872, 1.86, 5.739], [9.41, 9.959, 10.791], [5.21, 6.528, 7.311], [1.086, 7.904, 9.769], [7.857, 3.014, 11.586], [7.77, 8.082, 7.804], [5.27, 7.14, 10.717], [9.26, 6.685, 9.544], [9.162, 8.438, 5.556], [3.307, 0.58, 7.684], [7.855, 6.798, 8.771], [9.603, 0.46, 12.024], [9.32, 5.439, 13.769], [0.934, 4.253, 5.777], [7.364, 2.094, 12.797], [4.21, 3.451, 8.57], [7.211, 0.958, 9.484], [8.108, 4.752, 16.063], [1.05, 9.286, 8.878], [5.479, 9.081, 13.361], [0.987, 2.714, 5.156], [4.577, 3.477, 10.191], [1.383, 4.032, 7.307], [1.86, 5.415, 5.144], [4.829, 0.07, 7.432], [1.046, 2.913, 9.789], [8.054, 10.122, 9.951], [2.594, 0.757, 6.229], [7.766, 3.491, 6.224], [9.351, 3.712, 11.812], [0.278, 0.039, 5.348], [2.464, 6.873, 5.615], [5.345, 8.266, 11.89], [0.528, 1.597, 7.537], [10.321, 7.26, 10.586], [1.073, 1.298, 6.008], [5.242, 1.706, 19.426], [2.484, 3.428, 21.096], [8.549, 5.279, 20.982], [2.466, 8.685, 24.561], [0.996, 8.688, 23.168], [4.901, 5.217, 19.367], [8.966, 8.696, 22.961], [2.468, 1.683, 24.561], [8.658, 8.82, 20.739], [7.226, 8.668, 19.093], [7.425, 5.41, 19.01], [1.32, 10.436, 24.982], [10.065, 10.399, 21.272], [2.467, 5.181, 24.559], [10.384, 3.434, 23.446], [10.266, 1.536, 19.294], [7.721, 5.187, 24.545], [3.765, 6.934, 24.931], [5.13, 6.936, 23.456], [3.645, 1.722, 20.85], [3.764, 10.434, 24.936], [7.591, 0.193, 20.522], [1.079, 10.316, 17.456], [2.045, 7.615, 16.412], [8.967, 1.686, 22.963], [10.458, 6.471, 17.72], [0.999, 5.184, 23.162], [5.128, 10.435, 23.458], [3.508, 5.184, 20.856], [7.498, 7.028, 20.998], [4.883, 10.329, 21.214], [2.156, 5.336, 19.059], [3.712, 8.689, 22.975], [2.376, 10.482, 20.972], [10.023, 7.039, 21.288], [4.941, 3.457, 21.263], [4.839, 6.966, 21.27], [6.242, 8.687, 23.162], [5.131, 3.435, 23.455], [9.011, 4.554, 17.837], [10.143, 3.312, 21.379], [6.244, 1.684, 23.169], [9.987, 5.075, 19.637], [10.386, 6.936, 23.444], [3.352, 8.606, 20.9], [9.017, 6.939, 24.914], [6.574, 10.434, 24.98], [7.719, 8.687, 24.547], [8.97, 5.188, 22.96], [6.037, 6.973, 19.474], [1.32, 3.436, 24.982], [9.016, 10.438, 24.924], [3.716, 1.682, 22.975], [10.003, 8.742, 19.215], [0.944, 10.371, 19.502], [2.571, 2.083, 15.84], [7.722, 1.684, 24.551], [10.382, 10.438, 23.448], [3.764, 3.431, 24.931], [5.899, 10.21, 19.394], [8.866, 1.816, 20.766], [6.244, 5.187, 23.161], [6.575, 3.439, 24.976], [1.323, 6.933, 24.977], [7.559, 3.492, 21.015], [9.015, 3.437, 24.916], [0.758, 6.89, 19.669], [3.716, 5.182, 22.975], [6.198, 3.578, 19.394], [0.998, 1.687, 23.166], [6.576, 6.938, 24.975], [4.613, 8.563, 19.269], [6.834, 4.252, 11.356], [4.69, 3.459, 12.755], [5.555, 5.219, 16.099], [5.624, 7.09, 17.274], [0.301, 3.713, 17.297], [5.159, 10.374, 17.415], [8.975, 7.259, 15.614], [7.137, 8.501, 15.749], [8.548, 0.612, 13.938], [2.559, 1.715, 19.033], [2.272, 6.824, 21.161], [8.836, 9.961, 15.947], [5.518, 3.44, 17.406], [4.556, 1.393, 11.711], [2.822, 3.27, 13.999], [10.438, 8.516, 16.817], [1.042, 4.084, 13.04], [0.994, 3.362, 19.586], [8.124, 2.939, 18.631], [1.994, 8.517, 19.327], [1.811, 5.503, 16.843], [6.82, 6.352, 14.613], [4.955, 8.451, 14.82], [0.484, 1.634, 16.372], [3.942, 8.525, 16.829], [4.73, 10.469, 13.192], [0.622, 2.091, 11.705], [3.492, 4.871, 15.553], [4.08, 1.805, 17.367], [10.299, 1.726, 14.419]]}, "structure_after_r2SCAN": {"cell_angstrom": [10.5, 10.5, 30.0], "elements": "O O Si O Si O Si O O O O Si O Si O O Si O O O O O O Si O O O O Si O O O Si Si Si O O Si O O Si O Si O O Si Si O O Si O Si Si O Si Si O O O O O O O O O O O Si O O Si Si O O Hf Hf O O O Hf Hf O O O O Hf Hf O Hf O Hf Hf O O O O O O O Hf Hf O O O O O O O O O Hf Hf O O O Hf Hf O O Hf O Hf O O O O Hf O Hf Hf O Hf Hf O O O O O Hf O Hf O O O O O Y O O O O Y Y O O O O Y Y Y O Y O O Y O O Y Y O Y O Y O", "tags": "000011001110110101010000001100001000010110110011101011110100011001001010111221221112122122212111212211112111122112121222212221112221122212121221111111111111111111111111111111", "positions_angstrom": [[2.664, 7.051, 7.235], [5.564, 3.476, 7.706], [6.219, 0.589, 6.736], [2.446, 10.055, 8.646], [5.305, 4.237, 11.423], [5.822, 0.696, 9.991], [6.163, 3.412, 6.205], [1.375, 8.033, 5.202], [7.067, 9.329, 13.675], [6.716, 6.855, 9.888], [9.693, 8.306, 11.351], [8.824, 4.387, 7.024], [4.878, 5.768, 11.504], [8.314, 5.903, 14.516], [7.292, 1.156, 7.848], [0.438, 5.923, 11.351], [5.41, 6.345, 5.712], [4.13, 7.215, 9.541], [6.736, 7.254, 5.403], [0.209, 10.241, 9.839], [0.376, 8.959, 7.453], [8.032, 5.595, 7.703], [9.531, 3.603, 8.264], [0.558, 3.048, 8.286], [3.46, 4.846, 8.284], [6.916, 9.828, 6.001], [2.546, 1.584, 12.118], [8.134, 2.05, 10.189], [0.179, 8.973, 5.855], [4.008, 6.889, 5.018], [3.392, 2.081, 8.306], [5.607, 4.732, 5.388], [10.382, 4.831, 12.401], [7.649, 8.38, 6.194], [3.836, 6.4, 8.162], [9.908, 4.815, 5.883], [5.872, 1.86, 5.739], [9.418, 9.785, 10.746], [5.21, 6.528, 7.311], [1.187, 7.863, 9.692], [7.934, 2.978, 11.507], [7.77, 8.082, 7.804], [5.308, 7.107, 10.682], [9.326, 6.679, 9.448], [9.162, 8.438, 5.556], [3.307, 0.58, 7.684], [7.884, 6.797, 8.754], [9.504, 0.287, 11.968], [9.543, 5.626, 13.512], [0.934, 4.253, 5.777], [7.434, 2.145, 12.771], [4.21, 3.451, 8.57], [7.3, 0.843, 9.451], [8.198, 4.638, 15.581], [1.078, 9.262, 8.857], [5.493, 9.065, 13.259], [0.987, 2.714, 5.156], [4.599, 3.427, 10.166], [1.383, 4.032, 7.307], [1.86, 5.415, 5.144], [4.829, 0.07, 7.432], [1.042, 2.902, 9.785], [8.107, 9.96, 9.841], [2.594, 0.757, 6.229], [7.766, 3.491, 6.224], [9.424, 3.67, 11.731], [0.278, 0.039, 5.348], [2.464, 6.873, 5.615], [5.346, 8.294, 11.789], [0.528, 1.597, 7.537], [10.442, 7.16, 10.47], [1.073, 1.298, 6.008], [5.459, 1.397, 18.821], [2.71, 3.112, 20.448], [8.708, 5.045, 20.375], [2.691, 8.364, 23.925], [1.22, 8.367, 22.531], [5.1, 4.904, 18.751], [9.191, 8.375, 22.324], [2.693, 1.362, 23.924], [8.913, 8.534, 20.102], [7.449, 8.385, 18.374], [7.614, 5.108, 18.458], [1.545, 10.115, 24.345], [10.328, 10.064, 20.617], [2.692, 4.86, 23.922], [10.608, 3.113, 22.809], [10.512, 1.159, 18.548], [7.945, 4.866, 23.909], [3.99, 6.613, 24.294], [5.355, 6.614, 22.819], [3.868, 1.403, 20.236], [3.988, 10.113, 24.3], [7.85, -0.127, 19.922], [1.485, 9.874, 16.843], [2.056, 7.254, 15.827], [9.192, 1.364, 22.327], [10.488, 6.104, 17.114], [1.223, 4.863, 22.526], [5.352, 10.114, 22.821], [3.703, 4.863, 20.225], [7.693, 6.806, 20.368], [5.118, 10.051, 20.641], [2.322, 5.02, 18.41], [3.937, 8.368, 22.339], [2.611, 10.123, 20.37], [10.226, 6.744, 20.658], [5.163, 3.143, 20.636], [5.031, 6.64, 20.644], [6.467, 8.366, 22.525], [5.356, 3.113, 22.818], [9.207, 4.322, 17.259], [10.438, 2.87, 20.723], [6.469, 1.362, 22.532], [10.194, 4.746, 19.103], [10.61, 6.615, 22.807], [3.554, 8.26, 20.309], [9.242, 6.618, 24.277], [6.799, 10.112, 24.343], [7.944, 8.366, 23.91], [9.195, 4.866, 22.324], [6.211, 6.681, 18.842], [1.545, 3.114, 24.345], [9.24, 10.117, 24.287], [3.941, 1.361, 22.338], [10.267, 8.402, 18.581], [1.221, 10.038, 18.885], [2.672, 1.801, 15.495], [7.946, 1.363, 23.915], [10.607, 10.117, 22.812], [3.989, 3.11, 24.294], [6.144, 9.934, 18.855], [9.083, 1.559, 20.048], [6.469, 4.866, 22.524], [6.8, 3.118, 24.34], [1.547, 6.612, 24.34], [7.79, 3.215, 20.437], [9.24, 3.116, 24.28], [0.957, 6.545, 19.044], [3.941, 4.86, 22.338], [6.409, 3.274, 18.799], [1.223, 1.366, 22.53], [6.801, 6.616, 24.338], [4.836, 8.322, 18.729], [6.9, 4.179, 11.187], [4.805, 3.336, 12.667], [5.67, 4.965, 15.527], [5.703, 6.822, 16.784], [0.426, 3.391, 16.74], [5.496, 10.044, 16.86], [8.738, 7.221, 15.358], [7.061, 8.557, 15.742], [8.53, 0.586, 13.838], [2.786, 1.332, 18.454], [2.449, 6.488, 20.547], [9.102, 9.954, 15.736], [5.776, 3.113, 16.814], [4.578, 1.28, 11.549], [2.864, 3.015, 13.72], [10.527, 8.222, 16.251], [1.118, 4.03, 13.012], [1.224, 3.025, 18.928], [8.366, 2.612, 18.116], [2.27, 8.14, 18.67], [1.84, 5.156, 16.171], [6.816, 6.048, 13.998], [4.938, 8.302, 14.607], [0.576, 1.228, 15.985], [3.801, 8.263, 16.5], [4.779, 10.495, 13.182], [0.551, 1.884, 11.6], [3.618, 4.576, 15.164], [4.348, 1.48, 16.748], [10.426, 1.604, 14.047]]}, "run_times": ["melt and quench of 2 cells with the learned potential PET-MAD, 64 runs (174 atoms): 2,222 to 5,512 s each on 4 vCPUs (AMD EPYC, Intel Xeon).", "r²SCAN relaxation, 128 runs (174 atoms): 111 to 937 s each on 16 vCPUs (AMD EPYC, Intel Xeon).", "HSE06 single point, 4 runs (174 atoms): 446 to 554 s each on 16 vCPUs (AMD EPYC)."]}